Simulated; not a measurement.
{"material": "amorphous SiO₂/largely crystalline HfO₂ with an oxide layer of 75% Nb and 25% Zr", "family": "dipole layers between amorphous silica and largely crystalline hafnia", "design": {"dopant": "Nb", "codopant": "Zr", "share": 25}, "added_cations_1e14_per_cm2": {"Nb": 5.44, "Zr": 1.81}, "method": "Learned potentials made this structure. NEP89 quenched the two films, and PET-MAD relaxed them, and then, with every mass set to 25 u, melted the middle of the stack at 5000 K, held it at 3200 K for 4.5 ps, cooled it to 1400 K in 9 ps and then to 100 K, and relaxed it. r²SCAN in our DFT code at 500 eV (PAW, Γ point, dipole correction) then relaxed it for up to 12 steps, towards 0.12 eV/Å. Atoms tagged 0 stayed where the potentials put them, and those tagged 2 moved as one body. The undoped stacks' and crystalline oxides' values were calculated beforehand in our DFT code, with the same PAW files. A threshold shift is the vacuum step of a blank, which is the same stack with a layer of HfO₂, less this stack's.", "check_against_measurements": {"summary": "This method missed its check against measured shifts twice. At first, against the stack with no layer, only three of La, Al, Y, Mg and Sc had the right sign, where four were asked. The blank was brought in after that, and Ti, Ta, Sr and three lanthanides were tried, the last with Y standing in for them in the melt. Differences between layers were then 0.32 V off (root mean square), where 0.25 was allowed and predicting no change gives 0.44. Against the blank, ten of the 11 shifts were too negative, and two of the three measured as positive weren't reproduced. The most negative shift was about twice the largest reported for it, and for the four new elements with negative measured shifts, differences were no better than predicting none. So the check supports a large change's direction, and not its size. Most measured doses are unknown, and two values are inferred from abstracts. The other elements, and the gap, thickness and energy, are unchecked.", "properties": {"threshold shift": {"bar": "missed, with differences between layers 0.32 V off, where 0.25 was allowed and predicting no change gives 0.44, and two of three measured positive shifts not reproduced", "least_change_taken_as_resolved": "0.75 V"}}}, "limits": "There is no silicon channel, gate metal or fixed charge, and the layer was put at the interface by hand. The potentials have no explicit long-range electrostatics. PET-MAD's energies favour large dipoles more than r²SCAN's do, so it probably exaggerates differences between layers. The slab's free faces can set its gap. The melt's height is fixed by an assumed volume for each oxide, which the added thickness mostly repeats.", "zero_of_the_shifts": "The blank only adds HfO₂ to HfO₂, which should shift nothing, yet its vacuum step lies 0.26 ± 0.05 V from that of the stack with no layer, for an unknown cause. So the zero of these shifts is unsure by about that much, and those from the blank were mostly more negative than the measured ones. This layer's mean shift is negative from the blank and positive from the stack with no layer, so the calculation doesn't show which way it moves a threshold.", "cells": 126, "threshold_shift_V": {"mean": -0.156, "standard_error": 0.06}, "added_thickness_angstrom": {"mean": 3.194, "standard_error": 0.023}, "slab_gap_r2SCAN_plus_HSE06_opening_eV": {"mean": 4.299, "standard_error": 0.031}, "energy_per_cation_from_crystalline_oxide_eV": {"mean": 0.098, "standard_error": 0.031}, "single_cells_shifts_V": [-0.25, 0.15, -0.49, -0.97, 0.47, 0.13, 0.33, -0.92, 0.59, -0.76, -0.22, -1.77, -0.1, -0.15, -0.93, -1.78, -0.3, -0.03, 0.48, -0.17, 0.34, 0.3, 1.6, -0.31, -0.79, -0.89, -1.21, -0.09, 0.22, -1.27, -1.33, 0.91, -0.6, 0.06, 0.04, 0.16, -0.53, -0.41, -0.24, 0.09, 0.36, -0.2, 0.34, 0.54, 1.56, 0.12, 0.51, -0.66, 0.18, -0.15, -0.96, 0.38, 1.13, 0.17, -0.6, -1.85, -0.11, -1.26, 0.62, 0.23, 0.1, -0.0, -0.27, -0.72, 0.41, -1.19, -0.21, 0.06, -0.05, -0.31, -0.24, -0.55, 0.15, -0.67, -0.83, 0.8, -0.8, -1.22, -0.94, 0.62, -0.36, -0.16, -0.2, -0.26, -1.09, 0.29, -0.39, -0.04, 0.03, -0.07, 0.41, 0.31, 0.31, -0.29, -1.37, -0.7, -0.41, -1.46, 0.05, -0.21, 0.07, 0.34, 1.77, 0.28, -0.12, 0.16, 0.14, -0.01, 0.19, -0.47, -0.46, 0.13, 1.32, 0.45, 0.35, -0.62, 0.11, -0.68, -0.34, -0.55, 1.06, -0.95, -0.88, -0.38, 0.18, 1.04], "report": "Means over 126 cells, each ± its standard error. Learned potentials melted, quenched and relaxed them, and r²SCAN relaxed their middles further.\nLeft out: 2 because the gap was under 0.2 eV.\nThreshold shift from the blank: −0.16 ± 0.06 V. Single cells scatter by 0.67 V, with quartiles of −0.59, −0.12 and +0.22 V.\nThat is a dipole of −0.06 ± 0.02 D for each added cation, counted positive where the hafnia's side is positive.\nFrom the stack with no layer, the shift would be +0.11 ± 0.07 V. The check against measurements didn't settle which zero is better. The two zeros give opposite signs here.\nFormal ionic charges on the same atoms, with no electronic screening, would give −0.27 ± 0.38 V from the blank.\nIn 4 of the cells, HSE06 at fixed atoms moves the shift by −0.05 ± 0.02 V. That isn't included.\nNo measured shift was compared for Nb.\nNo measured shift was compared for Zr.\nNb: effective coordination number 4.7, with Nb–O bonds of 1.92 Å. Of its oxygens, 22% also bind Si and 55% Hf. Its depths have a standard deviation of 1.9 Å.\nZr: effective coordination number 5.1, with Zr–O bonds of 2.07 Å. Of its oxygens, 27% also bind Si and 49% Hf. Its depths have a standard deviation of 1.8 Å.\nAgainst the stack with no layer, Si–O–Si bridges change by −0.8 ± 0.2 a cell, and oxygens on just one Si by +1.8 ± 0.4. Against the blank, whose HfO₂ itself opens about two bridges, they change by +1.2 ± 0.2 and −2.4 ± 0.4.\nThickness added to the stack with no layer: +3.19 ± 0.02 Å. The melt was held 3.07 Å taller, by an assumed 42.2 Å³ for each added cation with its oxygen, so this thickness mostly repeats an input.\nGap of the whole slab: 4.30 ± 0.03 eV, against 5.09 in the blank. It is r²SCAN's mean of 3.19 eV, plus the 1.11 eV that HSE06 adds in 4 of the cells.\nIn r²SCAN the highest filled state lies 95% on O, with 43% in the two unmelted outer layers. In r²SCAN the lowest empty state lies 62% on Nb, 32% on O, with 1% in the two unmelted outer layers. A state's shares are as our DFT code divides it among the atoms, and another division would give other shares.\nEnergy to take in a cation from Nb₂O₅ (space group 15, relaxed in r²SCAN in VASP) and ZrO₂ (space group 14, relaxed in r²SCAN in VASP): +0.10 ± 0.03 eV. It includes what the fast quench leaves in the glass.\nr²SCAN's root mean square force on the melted atoms was 0.16 eV/Å before it relaxed them. The largest force left in a cell has a median of 0.10 eV/Å, and is at most 1.61.", "run_times": ["melt and quench of 2 cells with the learned potential PET-MAD, 64 runs (171 atoms): 4,089 to 6,558 s each on 4 vCPUs (AMD EPYC).", "r²SCAN relaxation in our DFT code, 128 runs (171 atoms): 105 to 1,025 s each on 16 vCPUs (AMD EPYC, Intel Xeon).", "HSE06 single point in our DFT code, 4 runs (171 atoms): 503 to 756 s each on 16 vCPUs (AMD EPYC)."]}